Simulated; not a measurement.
{"formula": "Sr2YCu3O7", "space_group": "Pmmm", "property": "altermagnetism and spin splitting", "method": {"name": "r²SCAN", "program": "dft", "known_error": "Its classing of a given order agreed with a second analysis for all 137 antiferromagnets in our tests, so it is as sure as the calculated order and structure."}, "notes": ["These values belong to the calculated collinear order, which may well not be the real one, and another order would have others.", "The remaining notes are on the crystal's structure and ground state.", "Without a U, r²SCAN can turn an insulating oxide or halide with moments into a metal.", "r²SCAN can give a metal moments that are too large, or that the real one lacks, and can choose the wrong order."], "caution": "The crystal's structure or ground state is in some doubt; see the notes after the results.", "values": {"is_altermagnet": false, "largest_spin_moment_within_a_sphere_μB": 0.38}, "structure": {"cell": {"a": 3.7, "b": 3.84, "c": 11.362}, "sites": [["Sr", "2q", 0, 0, 0.3199], ["Y", "1a", 0, 0, 0], ["Cu", "1h", 0.5, 0.5, 0.5], ["Cu", "2t", 0.5, 0.5, 0.1506], ["O", "1d", 0.5, 0, 0.5], ["O", "2r", 0, 0.5, 0.1243], ["O", "2s", 0.5, 0, 0.1292], ["O", "2t", 0.5, 0.5, 0.3379]], "relaxed_in": "r²SCAN", "starting_structure": "a calculated one from the Materials Project"}, "ground_state": {"method": "r²SCAN", "program": "dft", "energy_above_hull_meV_per_atom": 19, "magnetic_order": "antiferromagnetic"}, "notes_on_the_results": {"notes": ["In the calculated order, spins are opposed in all of the Cu2–Cu2 pairs at 3.42 Å and in all at 3.70 Å. An element's sites are numbered as they come in the structure. The real crystal's pattern can be another.", "It isn't an altermagnet, since a translation takes one spin's atoms to the other's, which makes the two spins' bands the same at every k-point. None of the orders that were searched is one.", "The remaining notes are on the crystal's structure and ground state.", "Learned potentials relaxed some other structures of this formula and put them higher, and DFT didn't calculate them, so one may still be lower."]}}